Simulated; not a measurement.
{"formula": "Rb4KPu3O12", "space_group": "Im-3m", "property": "effective masses", "method": {"name": "r²SCAN without spin–orbit coupling or phonons, as the bare bands' conductivity masses, averaged over each edge's carriers at 300 K", "program": "The DFT code and BoltzTraP2 26.3.1"}, "notes": ["The distance to the next band is the least at one k-point, among the states within 0.1 eV of the edge.", "The masses are averaged over magnetic domains.", "A density-of-states mass is that of one band with both spins which would hold as many carriers.", "The moments are held in their order, which a real crystal may have lost at 300 K. Another order, even of nearly the same energy, can halve or double a heavy mass.", "In reality an actinide's 5f bands are much changed by spin–orbit coupling and by correlation, which are left out, so the figures for any edge that is made of them are only a rough guide.", "The remaining notes are on the crystal's structure and ground state.", "A partly filled 5f shell has several states in r²SCAN, and a calculation can end in one that is up to 0.1 eV per atom above the lowest, with another gap and another ranking of the magnetic orders.", "r²SCAN puts the filled 5f levels of plutonium too high and the empty ones too low, so the real gap may be much wider than r²SCAN's, as it was by 1.5 to 2 eV in our tests of three dioxides.", "The ground state's two gaps alone don't show whether spin–orbit coupling has inverted the bands.", "With spin–orbit coupling a gap in r²SCAN is usually too narrow, unless the bands are inverted, so it needn't be nearer the real one than the gap without.", "r²SCAN can choose the wrong magnetic order, or give one to a crystal that really has none."], "caution": "Some of these results are doubtful; see the notes after them.", "structure": {"cell": {"a": 8.742}, "sites": [["Rb", "8c", 0.25, 0.25, 0.25], ["K", "2a", 0, 0, 0], ["Pu", "6b", 0, 0.5, 0.5], ["O", "12d", 0.25, 0, 0.5], ["O", "12e", 0.2907, 0, 0]], "relaxed_in": "r²SCAN", "starting_structure": "a calculated one from the Alexandria database"}, "values": {"electron_mass_mₑ": 2.1, "electron_density_of_states_mass_mₑ": 1.3, "effective_density_of_conduction_states_at_300_K_per_cm3": 3.6e+19, "conduction_bottom_at": "Γ", "distance_to_the_next_conduction_band_of_its_spin_eV": 0.42, "distance_to_the_conduction_bottom_of_the_other_spin_eV": 0.47, "hole_mass_mₑ": 4.8, "hole_density_of_states_mass_mₑ": 3.9, "effective_density_of_valence_states_at_300_K_per_cm3": 1.9e+20, "valence_top_at": "P", "distance_to_the_next_valence_band_of_its_spin_eV": 0.01, "distance_to_the_valence_top_of_the_other_spin_eV": 0.89}, "ground_state": {"method": "r²SCAN", "program": "dft", "energy_above_hull_meV_per_atom": 0, "magnetic_order": "ferrimagnetic"}, "notes_on_the_results": {"notes": ["Spin–orbit coupling, which is left out, takes much of r²SCAN's gap, so the real masses may be far from these, and even several times lighter.", "The gap of these bands, 0.35 eV, is well under HSE06's, 2.22, so their edges may be other states than the real ones, or have other shapes.", "The remaining notes are on the crystal's structure and ground state.", "The ground state's moments on plutonium are the spins alone, without the orbital moments that spin–orbit coupling brings. The real moments on plutonium, and their order, may be quite different, or they may vanish.", "A distortion to a lower symmetry shifts atoms by up to 0.08 Å, which is averaged out in the structure that is given."], "on_the_method": {"known_error": "We have no test on magnets or on bands as narrow as its holes', whose masses depend strongly on the functional, and whose real carriers often hop as small polarons."}}, "run_times": {"this_property": ["r²SCAN single point with band energies, 4 runs (20 atoms, 5×5×5 k-mesh, spin-polarised): from 49 s (bands at 27 k-points) to 85 s (bands at 320 k-points) on 16 vCPUs, summing to 4.4 min.", "BoltzTraP2, band interpolation and Boltzmann transport (20 atoms, 7 bands, 145 irreducible k-points): 5 s on 4 vCPUs (AMD EPYC).", "Together these used 71 vCPU-minutes."]}}